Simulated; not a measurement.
{"formula": "FeAs", "space_group": "P6_3/mmc", "property": "plasma frequency and Fermi velocity", "method": {"name": "r²SCAN", "program": "The DFT code and BoltzTraP2 26.3.1", "known_error": "In our tests on 28 metals, its plasma frequencies missed the measured ones by 13% in the median and were mostly too high, most of all in the magnets Fe and FeSn, at 1.7 and 2.6 times the measured."}, "notes": ["BoltzTraP2 interpolated the bands from 1001 irreducible k-points. The sums over the Fermi surface are at 300 K, without spin–orbit coupling, averaged over magnetic domains. The plasma frequency is Drude's, unscreened. All electrons are taken to have one mean free path λ, which isn't calculated. Correlations that make electrons heavier are left out.", "These are the figures of the magnetic order that is given, and can change much with that order.", "The remaining notes are on the crystal's structure and ground state.", "r²SCAN puts the magnetic metals Cr, Fe and Co too low in energy beside many of their compounds, so one that has been made can seem unstable, most of all where that element is among its competing phases.", "r²SCAN can give a metal moments that are too large, or that the real one lacks, and can choose the wrong order."], "caution": "The crystal's structure or ground state is in some doubt; see the notes after the results.", "values": {"plasma_frequency_eV": 2.31, "rms_fermi_velocity_1e5_m_per_s": 2.48, "resistivity_times_mean_free_path_1e-16_ohm_m2": 25.9, "lowest_plasma_frequency_eV": 2.05, "highest_plasma_frequency_eV": 2.42, "resistivity_times_mean_free_path_along_best_axis_1e-16_ohm_m2": 24.4, "resistivity_times_mean_free_path_along_worst_axis_1e-16_ohm_m2": 29.5}, "structure": {"cell": {"a": 3.715, "c": 5.043}, "sites": [["Fe", "2a", 0, 0, 0], ["As", "2c", "1/3", "2/3", 0.25]], "relaxed_in": "r²SCAN", "starting_structure": "a calculated one from the Open Quantum Materials Database"}, "ground_state": {"method": "r²SCAN", "program": "dft", "energy_above_hull_meV_per_atom": 48, "magnetic_order": "antiferromagnetic"}, "notes_on_the_results": {"notes": ["The plasma frequency is 2.42 eV in the ab plane and 2.05 along c, with a root mean square of 2.31. On their own k-mesh, these sums have 0.50 states per eV and atom at the Fermi level.", "The resistivity times λ is 24.4 × 10⁻¹⁶ Ω m² in the ab plane and 29.5 along c, with a harmonic mean of 25.9.", "The remaining notes are on the crystal's structure and ground state.", "Another structure of this formula, a measured one (COD 9007667) in space group Pnma, lies 48 meV per atom below the crystal.", "In its magnetic order, a distortion strains the crystal by up to 1.7% and shifts atoms by up to 0.05 Å, which is averaged out in the structure that is given."]}, "run_times": {"this_property": ["r²SCAN single point with band energies, 8 runs (16 atoms, 1,300 k-points, spin-polarised): from 36 s (bands at 72 k-points) to 1.8 min (bands at 320 k-points) on 16 vCPUs (AMD EPYC), summing to 11 min.", "BoltzTraP2, band interpolation and Boltzmann transport, 4 runs (16 atoms, 16 bands): from 4 s (72 irreducible k-points) to 9 s (1,001 irreducible k-points) on 4 vCPUs (Intel Xeon), summing to 23 s.", "Together these used 3.0 vCPU-hours."]}}